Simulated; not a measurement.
{"fragment": "O2", "formula": "O2", "covered_by": "O*, 12 in the cell, or 11.8 a nm²", "face": "Ru(0001)", "about": "Part of a network of reactions for the thermal atomic layer deposition of Ru on itself. The slab was cut from the crystal at rev-vdW-DF2's lattice (a = 2.711, c = 4.276 Å), and is 6.4 Å thick, with its lowest 50% of atoms held. In rev-vdW-DF2's tests of this slab with Cl, CO and an adatom, a finer k-mesh than the energies' moved an energy of adsorption by up to 0.01 eV (0.5%), a wider cell (where the site was the same) by 0.01 eV (0.6%), and more held layers by 0.07 eV (3.3%), where the percentages are of those energies' mean size.", "method": "Plane-wave PAW DFT in our DFT code. rev-vdW-DF2 made the structures and vibrations, from starts that learned potentials proposed, and r²SCAN+rVV10, optB88-vdW and RPBE are single points on those structures. optB88-vdW is close kin to rev-vdW-DF2, so their agreement shows little. RPBE has no dispersion, so it binds large fragments too weakly, to the slab and to each other. A star marks what is adsorbed. Energies are electronic, with no zero-point energy unless they say so. PET-MAD ran with D3 dispersion. The slab is Ru64, with its lowest 32 atoms held, in a cell of 1.02 nm² by 22.5 Å, with a dipole correction. Its k-mesh is 2×2 shifted for structures and 3×3 shifted for energies, which are extrapolated from a Gaussian smearing of 0.2 eV. Each energy had a search for lower electronic states. rev-vdW-DF2's also tested for a magnet, and the other methods have spin only where it found one. In a bond or a structure the slab's atoms are marked (s) and the layer's (l), and z is from the slab's highest atom under the layer alone. Atoms count as bonded within 1.22 times the sum of their covalent radii plus 0.1 Å, and hollows of different stacking aren't told apart. Wavenumbers are with the slab held still, so by the reduced mass the stretch of a bond to one of its atoms is too low, by up to about half where that atom is much the lighter. The layer is held still too, so the stretch of a heavy atom's bond to one of its light atoms can be several times too low. The layer's copies are spectators, and whatever the equation names is added to them. Every structure has that same count, which stay whole on the slab but are arranged anew, and its energy is taken against the layer alone, as its own search arranged it, which needn't be the lowest way. What is added can squeeze the spectators into the rest of a small cell, which can cost more than on a wide face at this coverage. Only a metal atom that is added, bare or in a complex, may bond to spectators, and not if one of its ligands is their like. Any other bond to one counts as another species, and so as another step. Whether such a layer would form, or last at a process's temperature, isn't tested here.", "the_layer_alone_in_rev-vdW-DF2": {"copies_by_their_bonds": {"O to 3 Ru": 12}}, "known_errors": ["Against 9 binding energies of H, O and small molecules on Ru, Rh and Ir, derived from measurements, the mean absolute error was 0.33 eV (29% of the mean size) in rev-vdW-DF2, 0.49 (43%) in r²SCAN+rVV10, 0.33 (29%) in optB88-vdW and 0.29 (25%) in RPBE. In rev-vdW-DF2, all of them were too strong. RPBE's error is mostly that of NH₃ and two alkanes, which it binds too weakly or not at all. In rev-vdW-DF2, 7 differences between them of over 0.2 eV (0.61 on average) were 25% off, and 100% had the right sign. So rev-vdW-DF2 missed our pass mark (0.2 eV and 25%, with differences under 50% off and 85% right in sign). Trends between faces are barely tested. No measured case had a halogen, a precursor or a large ligand, or was on Mo or a compound.", "That check is of clean faces. Among spectators only two values were checked, water's binding among O on Ru and CO's barrier to burning among O on Rh (with 0.44 of a layer, against the measured 0.5), and the mean absolute error was 0.18 eV (20% of the mean size) in rev-vdW-DF2, 0.33 (37%) in r²SCAN+rVV10, 0.18 (21%) in optB88-vdW and 0.27 (30%) in RPBE. These are too few for a pass.", "A lower arrangement may exist. A fragment that is no step's reactant has seldom had such a start.", "Of 161 random states and tops on covered faces, a search twice as long from another seed found one lower by over 0.1 eV for 29 (18%), by 1.12 eV at most, and only a higher one for 25. It found one for 1 of the 2 that had none.", "In 14 random cases with no spin in the narrower cells, VASP's r²SCAN+rVV10 gave the saddles' heights over their two ends within 0.008 eV of this program's on average (1.0% of their mean size), and 0.04 eV at worst."], "search": "The learned potential PET-MAD relaxed 56 starts, and then 32 changes to the lowest. The starts brought the free molecule down onto the layer or into a hole in it, or took its poses from the clean face, so a lower form may lie behind a barrier. One more had DFT's state on the clean face, held while the spectators settled. Another learned potential relaxed the lowest again. DFT relaxed 6 of the proposed structures.", "reaction": "O2(g) → O2*", "its_energy_eV": {"covered": {"rev-vdW-DF2": -1.07, "r²SCAN+rVV10": -1.09, "optB88-vdW": -1.07, "RPBE": -0.19, "range": "0.90 eV, 105% of their mean size (0.02 eV without RPBE)", "signs": "agree"}}, "in_rev-vdW-DF2": {"bonded": "O to 1 Ru; O to 2 Ru", "bonds_to_the_slab_Å": {"O1–Ru(s)": [1.99], "O2–Ru(s)": [2.12, 2.12]}, "own_bonds_Å": {"O1–O2": 1.43}, "bader_charge_e": -0.76, "bader_charges_e": {"O1": -0.37, "O2": -0.39}, "work_function_eV": {"the_layer_alone": 6.48, "with_it": 6.69}, "wavenumbers_cm-1": "194 216 348 425 502 719", "to_the_nearest_spectators_Å": ["O2–O(l) 2.89", "O2–O(l) 2.89", "O1–O(l) 3.31"], "structure_Å": "O1 0.00 0.00 1.80; O2 0.00 1.42 1.62; Ru(s) 0.00 -0.47 -0.14; Ru(s) -1.26 1.82 -0.04; Ru(s) 1.27 1.82 -0.04; O(l) -2.61 2.58 1.19; O(l) 2.61 2.58 1.19; O(l) -2.58 -1.99 1.21"}, "notes": ["So that value says nothing of the layer's effect, and isn't given."], "run_times": ["a search for a fragment's layers with the learned potential PET-MAD (82 atoms): 707 s on 16 vCPUs (AMD EPYC).", "anneals by molecular dynamics, and relaxations with a learned potential, and not DFT (76 atoms): 113 s on one shared H100.", "relaxations with a learned potential, and not DFT, 2 runs (76 to 78 atoms): 1 s each on one shared H100.", "rev-vdW-DF2 relaxation of a slab in our DFT code, 10 runs (76 to 78 atoms): 34 to 551 s each on 16 vCPUs (AMD EPYC, Intel Xeon).", "rev-vdW-DF2 single point on a slab in our DFT code, with a search for lower electronic states, 3 runs (76 to 78 atoms): 17 to 239 s each on 16 vCPUs (AMD EPYC).", "a search for a fragment's poses with the learned potential PET-MAD (66 atoms): 117 s on 16 vCPUs (AMD EPYC).", "a search for a fragment's poses among spectators with the learned potential PET-MAD, 2 runs (78 atoms): 111 to 123 s each on 16 vCPUs (AMD EPYC).", "a search for spectators' places around a held fragment with the learned potential PET-MAD (78 atoms): 78 s on 16 vCPUs (Intel Xeon).", "r²SCAN+rVV10 single point on a slab in our DFT code, with a search for lower electronic states, 2 runs (76 to 78 atoms): 132 to 146 s each on 16 vCPUs (AMD EPYC).", "optB88-vdW single point on a slab in our DFT code, with a search for lower electronic states, 2 runs (76 to 78 atoms): 39 to 44 s each on 16 vCPUs (AMD EPYC).", "RPBE single point on a slab in our DFT code, with a search for lower electronic states, 2 runs (76 to 78 atoms): 31 to 33 s each on 16 vCPUs (AMD EPYC).", "rev-vdW-DF2 force constants of an adsorbate by finite differences in our DFT code (78 atoms): 130 s on 16 vCPUs (AMD EPYC)."]}